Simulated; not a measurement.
{"film": "amorphous In–Ga–Zn oxide (In:Ga:Zn = 1:1:4)", "defect": "an oxygen vacancy", "method": "Plane-wave PAW DFT in VASP 6.6.1, with the potentials In_d, Ga_d_GW, Zn, O and H, at 450 eV, in a periodic amorphous cell of about 72 metal atoms, made self-consistent at the one k-point (¼, ¼, ¼). Each run begins with a rough one in PBEsol, which in a charged cell gives a BRMIX warning, as it starts from neutral atoms. Every run is a single point at a structure that r²SCAN relaxed in our DFT code, in a cell that a learned potential had quenched. A defect's structure is a minimum from a search about one site. It needn't be the lowest there, nor its charge the stable one. The cell has one defect for about 100 O, and a uniform background cancels any charge. Its O are matched to the perfect film's by the least movement, which also names any vacant site, and a distance from the defect is from the nearest of that site and its H. r²SCAN and LAK are meta-GGAs, and HSE06 is a screened hybrid. A quadrupole coupling, as NMR sees it, is C_Q = eQV_zz/h, where V_zz is the largest principal value in size of the electric field gradient at the nucleus, with the atoms at rest and no spin. η is that tensor's asymmetry, from 0 to 1, and near 1 the sign of C_Q means little. Q is 2.85783 for ²H, −25.58 for ¹⁷O, 772 for ¹¹⁵In, 107 for ⁷¹Ga and 122 for ⁶⁷Zn, in mb (Pyykkö, Mol. Phys. 116, 1328, 2018), the last good to 8%. The cores are frozen, so their polarisation is left out. The atoms described are any H, any hydroxyl's O, the nearest metal to any H on metal and, where electrons are trapped, the nearby metal or pair of metals whose spheres gain most s electrons in r²SCAN. Beside an H, those must also match the metals that hold the electrons in our DFT code. If that leaves no O or no metal, the most changed one is added, which is that within 4 Å whose 1s level the defect moves most, up or down. In, Ga and Zn count as bonded to O within 2.65, 2.35 and 2.5 Å, and to H within 2.45, 2.2 and 2.25, and H to O within 1.3.", "film's_making": "The film is modelled by 6 cubic, periodic and stoichiometric cells of 156 atoms, with no surface and no hydrogen of their own. A learned potential cooled each from a melt, at 10 K/ps from 1,900 to 700 K, at no pressure. 2 more of this film's cells were dropped for beginning to crystallise. r²SCAN relaxed the cells to zero pressure, though a cube keeps a shear stress of about 1 GPa, and aged them: it put a vacancy (neutral, and +2) or a proton at each O, or a hydride beside each metal atom, relaxed, undid that and relaxed again, and kept any form that was over 0.04 eV lower with no O–O or metal–metal bond. A wider search can still find lower ones. A sputtered or ALD film isn't made so, and its structure may differ.", "known_errors": "Against PySCF's r²SCAN with all electrons in 11 small molecules, the gradients at In, Ga and Zn were on average 10 to 12% too small with the usual potentials, and 2 to 4% with semicore ones, which free the next s and p shells. With either they were about 4% too small at O, and 3% too large at H. In four cells of amorphous InGaZnO₄, semicore potentials raised In's by 10%, Ga's by 9% and Zn's by 4%. No value here is corrected for that. In five defects' cells with the usual potentials, a cutoff of 600 eV or four k-points moved an element's in r²SCAN by under 1% on average. No larger cell was tried, and no second code has repeated a film.", "lab_check": "Against seven measured couplings of Zn, Ga and O in crystalline oxides and hydroxides, r²SCAN's median miss was 20%, which misses our bar of 15%, LAK's 20% and HSE06's 18%. r²SCAN's were 20 to 26% too small at three Ga, 43% at the one Zn, and up to 17% too large at three O. With semicore potentials, which we tried afterwards, its median miss was 18%. We found none at In or H, or in a film.", "series": "Quadrupole couplings: oxygen vacancies in amorphous In–Ga–Zn oxide (In:Ga:Zn = 1:1:4)", "cell": {"name": "cell 2, site 146", "atoms_with_no_defect": "In12 Ga12 Zn48 O84", "side_Å": 12.43, "film's_density_g/cm³": 5.7}, "charge": "0", "metals_about_the_vacant_site_in_the_perfect_film": "InGaZn", "atoms_within_4_Å_of_the_defect_or_described_below,_by_their_numbers_in_this_cell,_xyz_in_Å": "the vacant site: 0.00 0.00 0.00; Ga 20: -0.12 0.65 1.23; In 5: 1.35 -1.05 -0.49; Zn 33: 0.35 1.81 -1.66; O 122: 1.15 0.22 -2.32; O 127: -2.02 0.34 1.78; O 130: -1.64 1.73 -1.42; O 128: 1.27 0.35 2.44; O 136: -0.74 2.47 1.31; O 123: 1.31 -2.32 1.39; O 117: 3.24 0.06 -0.32; O 141: 1.44 2.93 -0.40; O 115: 0.96 -2.69 -1.84; In 10: -2.79 1.99 0.56; O 109: -1.59 -3.03 0.64; In 9: -2.44 -1.69 1.90; Zn 24: 3.03 1.90 0.17; Zn 54: 0.94 -1.51 3.14; Zn 49: -0.80 -2.84 -2.40; In 11: -2.36 0.48 -2.98; Ga 16: 0.19 3.86 0.66; O 72: -1.03 -1.72 3.42", "about_this_form": ["The perfect film here is a lower form of the cell, to which the search for this defect led."], "nuclei": [{"nucleus": "¹⁷O of atom 128", "is": "the most changed O within 4 Å", "neighbours_(and_how_many_O_each_metal_has)": "Ga at 1.85 Å (4 O), Ga at 1.88 Å (3 O), Zn at 2.01 Å (5 O)", "from_the_defect_Å": 2.78, "in_the_perfect_film": "Ga at 1.82 Å (4 O), Ga at 1.87 Å (4 O), Zn at 2.02 Å (5 O)", "moved_from_there_Å": 0.06, "in_the_perfect_film_in_r²SCAN": {"C_Q_MHz": -4.72, "η": 0.45}, "C_Q_MHz": {"r²SCAN": -4.41, "LAK": -4.18, "HSE06": -4.56}, "η": {"r²SCAN": 0.74, "LAK": 0.72, "HSE06": 0.74}}, {"nucleus": "⁷¹Ga of atom 20", "is": "a metal with a share of the trapped electrons", "neighbours": "O at 1.88, 1.92 and 2.00 Å; nearest metal In at 2.82 Å", "from_the_defect_Å": 1.39, "in_the_perfect_film": "O at 1.81, 1.82, 1.87 and 1.92 Å; nearest metal In at 3.03 Å", "moved_from_there_Å": 0.43, "s_electrons_gained_in_r²SCAN": 0.11, "in_the_perfect_film_in_r²SCAN": {"C_Q_MHz": 21.3, "η": 0.31}, "C_Q_MHz": {"r²SCAN": 21.0, "LAK": 22.0, "HSE06": 22.0}, "η": {"r²SCAN": 0.39, "LAK": 0.47, "HSE06": 0.41}}, {"nucleus": "¹¹⁵In of atom 5", "is": "a metal with a share of the trapped electrons", "neighbours": "O at 2.17, 2.20, 2.23, 2.27 and 2.57 Å; nearest metal Ga at 2.82 Å", "from_the_defect_Å": 1.77, "in_the_perfect_film": "O at 2.08, 2.13, 2.17, 2.26, 2.28 and 2.29 Å; nearest metal Ga at 3.04 Å", "moved_from_there_Å": 0.3, "s_electrons_gained_in_r²SCAN": 0.08, "in_the_perfect_film_in_r²SCAN": {"C_Q_MHz": -129, "η": 0.88}, "C_Q_MHz": {"r²SCAN": -104, "LAK": -111, "HSE06": -115}, "η": {"r²SCAN": 0.85, "LAK": 0.72, "HSE06": 0.79}}], "other_atoms_within_4_Å": {"columns": "the atom (and its neighbours), its distance from the defect in Å, C_Q in MHz in the perfect film in r²SCAN, the same here in r²SCAN, LAK and HSE06, and η here in r²SCAN", "rows": ["Zn 33 (4 O) 2.48 -16.3 19.6 19.8 19.8 0.74", "O 122 (InGaZn) 2.60 4.02 4.19 3.82 4.44 0.56", "O 127 (In2GaZn) 2.72 1.87 2.40 2.16 2.55 0.42", "O 130 (In2Zn2) 2.77 3.13 3.14 2.99 3.29 0.68", "O 136 (InGa2) 2.89 4.02 4.02 3.76 4.18 0.70", "O 123 (InGaZn2) 3.01 1.77 2.03 1.95 2.08 0.25", "O 117 (InZn3) 3.26 -1.67 1.45 -1.45 1.52 0.99", "O 141 (GaZn3) 3.29 -2.50 -2.23 -2.17 -2.30 0.14", "O 115 (InZn3) 3.40 2.74 3.05 2.95 3.16 0.35", "In 10 (6 O) 3.47 102 110 110 116 0.57", "O 109 (InZn2) 3.48 4.35 3.98 3.55 4.25 0.75", "In 9 (4 O) 3.52 329 281 276 298 0.21", "Zn 24 (4 O) 3.58 25.9 24.8 25.3 25.2 0.55", "Zn 54 (5 O) 3.61 9.3 7.0 7.2 7.0 0.36", "Zn 49 (3 O) 3.81 53.0 53.7 54.8 54.3 0.29", "In 11 (5 O) 3.83 -130 -132 -128 -139 0.44", "Ga 16 (4 O) 3.92 8.3 12.0 12.0 12.3 0.92", "O 72 (InZn3) 3.97 -2.30 -2.61 -2.48 -2.76 0.72"]}, "run_times": ["r²SCAN ground state, with core levels and field gradients, in VASP, 2 runs (155 to 156 atoms): 504 to 556 s each on 16 vCPUs (AMD EPYC).", "LAK ground state, with core levels and field gradients, in VASP (155 atoms): 654 s on 16 vCPUs (Intel Xeon).", "HSE06 ground state, with core levels and field gradients, in VASP (155 atoms): 2,367 s on 16 vCPUs (Intel Xeon)."]}